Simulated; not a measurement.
{"formula": "C14H19N3O3", "space_group": "P-1", "property": "electric field gradients and quadrupole couplings", "method": {"name": "r²SCAN+rVV10", "program": "dft", "known_error": "In our tests on 74 crystals, 83 quadrupole couplings of various elements lay typically 10% from the measured ones, and within 25% four times in five, though small ones can be far off."}, "notes": ["The gradients are for atoms at rest. Vzz is the tensor's principal value of largest size. A coupling is the size of eQVzz/h, for the isotope's tabulated quadrupole moment Q (Stone, IAEA, INDC(NDS)-0833, 2021). A site's number counts its element's sites in the structure's order.", "Our tests had no ²H, and no ¹⁴N in a molecule. Where water or a CH₃, NH₃ or NH₄ group turns, a measured coupling is an average, and can be far smaller.", "The remaining notes are on the crystal's structure and ground state.", "In a crystal of molecules, the gap in r²SCAN+rVV10 was typically 35 to 45% narrower than by G₀W₀ in our tests."], "caution": "Some of these results are doubtful; see the notes after them.", "structure": {"cell": {"a": 7.374, "b": 8.368, "c": 11.727, "alpha": 73.66, "beta": 85.03, "gamma": 73.99}, "sites": [["C", "2i", 0.0458, 0.305, 0.1571], ["C", "2i", 0.055, 0.4155, 0.2367], ["C", "2i", 0.1331, 0.8711, 0.6864], ["C", "2i", 0.1002, 0.8952, 0.8994], ["C", "2i", 0.1187, 0.8581, 0.3504], ["C", "2i", 0.1251, 0.7733, 0.8192], ["C", "2i", 0.271, 0.9651, 0.8978], ["C", "2i", 0.308, 0.6294, 0.853], ["C", "2i", 0.3127, 0.3641, 0.5721], ["C", "2i", 0.3236, 0.7811, 0.3778], ["C", "2i", 0.4076, 0.2085, 0.5469], ["C", "2i", 0.4193, 0.6279, 0.3506], ["C", "2i", 0.4494, 0.8179, 0.9321], ["C", "2i", 0.4802, 0.6982, 0.851], ["H", "2i", -0.0449, 0.6219, 0.936], ["H", "2i", -0.0273, 1.001, 0.8747], ["H", "2i", 0.0216, 0.6485, 0.2404], ["H", "2i", 0.077, 0.8216, 0.9903], ["H", "2i", 0.1747, 0.1994, 0.172], ["H", "2i", 0.1399, 0.0783, 0.3804], ["H", "2i", 0.1826, 0.7787, 0.6335], ["H", "2i", 0.2304, 0.952, 0.6726], ["H", "2i", 0.1655, 0.4233, 0.5494], ["H", "2i", 0.2457, 0.0472, 0.9585], ["H", "2i", 0.2893, 0.0489, 0.8095], ["H", "2i", 0.2888, 0.5518, 0.9435], ["H", "2i", 0.3298, 0.5445, 0.7946], ["H", "2i", 0.3364, 0.1432, 0.5047], ["H", "2i", 0.3467, 0.5622, 0.3094], ["H", "2i", 0.396, 0.411, 0.1213], ["H", "2i", 0.4288, 0.1304, 0.0707], ["H", "2i", 0.4359, 0.7432, 0.0244], ["H", "2i", 0.5103, 0.7673, 0.7599], ["O", "2i", 0.0115, 0.5833, 0.1826], ["O", "2i", 0.0219, 0.7756, 0.3218], ["O", "2i", 0.0997, 0.3569, 0.3412], ["N", "2i", 0.0503, 1.0198, 0.3576], ["N", "2i", 0.3981, 0.4444, 0.6251], ["N", "2i", 0.4116, 0.8653, 0.4268]], "relaxed_in": "r²SCAN+rVV10", "starting_structure": "a measured one from the Crystallography Open Database"}, "values": {"sites": {"C1": {"Vzz_1e21_V_per_m2": -0.83, "asymmetry": 0.81}, "C2": {"Vzz_1e21_V_per_m2": 3.88, "asymmetry": 0.87}, "C3": {"Vzz_1e21_V_per_m2": 3.27, "asymmetry": 0.36}, "C4": {"Vzz_1e21_V_per_m2": 0.45, "asymmetry": 0.97}, "C5": {"Vzz_1e21_V_per_m2": 3.26, "asymmetry": 0.33}, "C6": {"Vzz_1e21_V_per_m2": 0.81, "asymmetry": 0.94}, "C7": {"Vzz_1e21_V_per_m2": -0.48, "asymmetry": 0.6}, "C8": {"Vzz_1e21_V_per_m2": -0.78, "asymmetry": 0.42}, "C9": {"Vzz_1e21_V_per_m2": 3.67, "asymmetry": 0.54}, "C10": {"Vzz_1e21_V_per_m2": 2.25, "asymmetry": 0.6}, "C11": {"Vzz_1e21_V_per_m2": 3.27, "asymmetry": 0.63}, "C12": {"Vzz_1e21_V_per_m2": 3.2, "asymmetry": 0.51}, "C13": {"Vzz_1e21_V_per_m2": -0.3, "asymmetry": 0.49}, "C14": {"Vzz_1e21_V_per_m2": -0.29, "asymmetry": 0.46}, "H1": {"Vzz_1e21_V_per_m2": 2.75, "asymmetry": 0.03, "isotope": "2H", "quadrupole_coupling_size_MHz": 0.19, "highest_NQR_line_MHz": 0.144}, "H2": {"Vzz_1e21_V_per_m2": 2.76, "asymmetry": 0.03, "isotope": "2H", "quadrupole_coupling_size_MHz": 0.191, "highest_NQR_line_MHz": 0.145}, "H3": {"Vzz_1e21_V_per_m2": 2.7, "asymmetry": 0.11, "isotope": "2H", "quadrupole_coupling_size_MHz": 0.187, "highest_NQR_line_MHz": 0.145}, "H4": {"Vzz_1e21_V_per_m2": 2.66, "asymmetry": 0.03, "isotope": "2H", "quadrupole_coupling_size_MHz": 0.184, "highest_NQR_line_MHz": 0.139}, "H5": {"Vzz_1e21_V_per_m2": 2.75, "asymmetry": 0.02, "isotope": "2H", "quadrupole_coupling_size_MHz": 0.19, "highest_NQR_line_MHz": 0.144}, "H6": {"Vzz_1e21_V_per_m2": 3.39, "asymmetry": 0.13, "isotope": "2H", "quadrupole_coupling_size_MHz": 0.235, "highest_NQR_line_MHz": 0.184}, "H7": {"Vzz_1e21_V_per_m2": 2.67, "asymmetry": 0.06, "isotope": "2H", "quadrupole_coupling_size_MHz": 0.184, "highest_NQR_line_MHz": 0.141}, "H8": {"Vzz_1e21_V_per_m2": 2.77, "asymmetry": 0.06, "isotope": "2H", "quadrupole_coupling_size_MHz": 0.191, "highest_NQR_line_MHz": 0.147}, "H9": {"Vzz_1e21_V_per_m2": 2.77, "asymmetry": 0.06, "isotope": "2H", "quadrupole_coupling_size_MHz": 0.192, "highest_NQR_line_MHz": 0.146}, "H10": {"Vzz_1e21_V_per_m2": 2.78, "asymmetry": 0.02, "isotope": "2H", "quadrupole_coupling_size_MHz": 0.192, "highest_NQR_line_MHz": 0.145}, "H11": {"Vzz_1e21_V_per_m2": 2.72, "asymmetry": 0.01, "isotope": "2H", "quadrupole_coupling_size_MHz": 0.188, "highest_NQR_line_MHz": 0.141}, "H12": {"Vzz_1e21_V_per_m2": 2.72, "asymmetry": 0.04, "isotope": "2H", "quadrupole_coupling_size_MHz": 0.188, "highest_NQR_line_MHz": 0.142}, "H13": {"Vzz_1e21_V_per_m2": 2.67, "asymmetry": 0.04, "isotope": "2H", "quadrupole_coupling_size_MHz": 0.185, "highest_NQR_line_MHz": 0.14}, "H14": {"Vzz_1e21_V_per_m2": 2.78, "asymmetry": 0.05, "isotope": "2H", "quadrupole_coupling_size_MHz": 0.192, "highest_NQR_line_MHz": 0.147}, "H15": {"Vzz_1e21_V_per_m2": 2.78, "asymmetry": 0.06, "isotope": "2H", "quadrupole_coupling_size_MHz": 0.192, "highest_NQR_line_MHz": 0.147}, "H16": {"Vzz_1e21_V_per_m2": 2.76, "asymmetry": 0.01, "isotope": "2H", "quadrupole_coupling_size_MHz": 0.191, "highest_NQR_line_MHz": 0.143}, "H17": {"Vzz_1e21_V_per_m2": 2.79, "asymmetry": 0.02, "isotope": "2H", "quadrupole_coupling_size_MHz": 0.193, "highest_NQR_line_MHz": 0.146}, "H18": {"Vzz_1e21_V_per_m2": 2.7, "asymmetry": 0.02, "isotope": "2H", "quadrupole_coupling_size_MHz": 0.186, "highest_NQR_line_MHz": 0.14}, "H19": {"Vzz_1e21_V_per_m2": 2.69, "asymmetry": 0.01, "isotope": "2H", "quadrupole_coupling_size_MHz": 0.186, "highest_NQR_line_MHz": 0.14}, "O1": {"Vzz_1e21_V_per_m2": 12.3, "asymmetry": 0.21, "isotope": "17O", "quadrupole_coupling_size_MHz": 7.62, "highest_NQR_line_MHz": 2.27}, "O2": {"Vzz_1e21_V_per_m2": -14.1, "asymmetry": 0.53, "isotope": "17O", "quadrupole_coupling_size_MHz": 8.76, "highest_NQR_line_MHz": 2.5}, "O3": {"Vzz_1e21_V_per_m2": -14.4, "asymmetry": 0.1, "isotope": "17O", "quadrupole_coupling_size_MHz": 8.94, "highest_NQR_line_MHz": 2.67}, "N1": {"Vzz_1e21_V_per_m2": -6.48, "asymmetry": 0.36, "Vzz_axis": "at 86° to the line to its nearest atom, an H", "isotope": "14N", "quadrupole_coupling_size_MHz": 3.2, "highest_NQR_line_MHz": 2.69}, "N2": {"Vzz_1e21_V_per_m2": -10.6, "asymmetry": 0.47, "Vzz_axis": "at 57° to its shortest bond (to C)", "isotope": "14N", "quadrupole_coupling_size_MHz": 5.22, "highest_NQR_line_MHz": 4.52}, "N3": {"Vzz_1e21_V_per_m2": -10.3, "asymmetry": 0.47, "Vzz_axis": "at 57° to its shortest bond (to C)", "isotope": "14N", "quadrupole_coupling_size_MHz": 5.08, "highest_NQR_line_MHz": 4.4}}}, "ground_state": {"method": "r²SCAN+rVV10", "program": "dft", "energy_above_hull_meV_per_atom": 152, "magnetic_order": "none"}, "notes_on_the_results": {"notes": ["By Löwdin's projections, N1's p orbital along the axis of Vzz holds 1.57 electrons, and the two across it 1.24 each on average; N2's p orbital along the axis of Vzz holds 1.62 electrons, and the two across it 1.12 each on average; N3's p orbital along the axis of Vzz holds 1.62 electrons, and the two across it 1.12 each on average. These counts move charge from anions to cations, so they compare only between sites with like neighbours, and to about 0.03 electron. In our tests such counts followed large changes of a gradient, but not always those of about 10%.", "Where the asymmetry is near 1, Vzz's sign and axis say little.", "The remaining notes are on the crystal's structure and ground state.", "Its volume ends 7% smaller than in the measured structure from which it began. The calculation leaves out thermal and zero-point expansion."]}, "run_times": {"this_property": ["r²SCAN+rVV10 single point with electric field gradients (78 atoms, 60 k-points): 54 s on 16 vCPUs (Intel Xeon).", "r²SCAN+rVV10 single point (78 atoms, 60 k-points): 65 s on 16 vCPUs (Intel Xeon).", "Together these used 32 vCPU-minutes."]}}